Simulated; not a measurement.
{"formula": "KSb", "space_group": "P2_1/c", "property": "self-trapping of a carrier as a small polaron", "of": {"carrier": "electron"}, "method": {"name": "r²SCAN+rVV10 supercell at one k-point, searched from several distortions in PBEsol, with the carrier's self-interaction avoided by taking its energy from an orbital of the distorted, neutral cell and its forces from a run with a twentieth of it, and corrected for the cell's size", "program": "VASP 6.6.1, with our DFT code for the permittivities, and pydefect 0.10.1 for the correction", "known_error": "In 34 cases in oxides and halides, of which only three were free holes, it agreed with measurement on whether a carrier traps itself."}, "notes": ["A starting distortion around a single atom was calculated for K, and for no other element.", "The values leave out spin–orbit coupling.", "The remaining notes are on the crystal's structure and ground state.", "Without spin–orbit coupling, a narrow gap in r²SCAN+rVV10 of a compound of Sb, Te, Hg or Tl can be too wide as well as too narrow."], "caution": "The crystal's structure or ground state is in some doubt; see the notes after the results.", "structure": {"cell": {"a": 7.149, "b": 6.932, "c": 13.352, "beta": 115.02}, "sites": [["K", "4e", 0.2205, 0.0992, 0.3313], ["K", "4e", 0.2403, 0.6675, 0.5325], ["Sb", "4e", 0.3175, 0.1677, 0.6217], ["Sb", "4e", 0.3207, 0.5995, 0.2869]], "relaxed_in": "r²SCAN+rVV10", "starting_structure": "a measured one from the Crystallography Open Database"}, "values": {"trapping_energy_eV": 0.0}, "ground_state": {"method": "r²SCAN+rVV10", "program": "our DFT code", "energy_above_hull_meV_per_atom": 0, "magnetic_order": "none"}, "notes_on_the_results": {"notes": ["The supercell has 48 atoms, and its images lie 10.0 Å apart. In that cell, at one mean-value k-point, away from Γ, VASP relaxed four starting distortions with PBEsol, and then with r²SCAN+rVV10 the lowest that stayed localised and the likeliest that didn't. In r²SCAN+rVV10, at that k-point, the undistorted cell's lowest empty orbital is 66% on Sb and 34% on K, counting only what lies within spheres about the atoms, which would miss much of it if it is s-like.", "No self-trapped electron was found. Held on a bonded pair of Sb that were 2.88 Å apart, it costs 0.29 eV more than a free electron at the conduction-band bottom, and is on the verge of spreading out. So the trapping energy is given as 0. A large polaron, wider than the cell, isn't ruled out.", "The remaining notes are on the crystal's structure and ground state.", "Learned potentials relaxed some other structures of this formula and put them higher, and DFT didn't calculate them, so one may still be lower."]}, "run_times": {"this_property": ["Our DFT code, r²SCAN single point (16 atoms, 18 k-points): 23 s on 4 vCPUs (Intel Xeon).", "Our DFT code, r²SCAN single point (16 atoms, 72 k-points): 11 s on 16 vCPUs (AMD EPYC).", "Our DFT code, r²SCAN single point with band energies, 3 runs (16 atoms, 48 k-points): from 7 s (bands at 33 k-points) to 18 s (bands at 91 k-points) on 16 vCPUs (AMD EPYC), summing to 34 s.", "Our DFT code, r²SCAN DFPT Γ-point phonons, permittivity and Born charges with their ground state (16 atoms, 48 k-points, further k-points of its own for the field's response): 3.0 min on 16 vCPUs (AMD EPYC).", "pydefect, finite-size charge corrections, 3 runs: 3 to 4 s each on 4 vCPUs (AMD EPYC), summing to 10 s."]}}